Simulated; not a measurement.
{"formula": "MoN", "space_group": "P-6m2", "property": "dilute substitutional solute", "of": {"solute": "O", "on_the_site_of": "N"}, "method": {"name": "r²SCAN supercell, relaxed in a fixed cell and corrected for its strain", "program": "dft", "known_error": "In pure non-magnetic metals, plain r²SCAN missed 22 measured heats of solution by 0.13 eV on average and up to 0.5, 32 changes of volume by 0.6 Å³ and up to 3.8, with transition metals' the worst, and 18 bindings with a vacancy by 0.07 eV and up to 0.2, and all three heats at saturation were 0.3 to 0.7 eV too high; no compound was checked."}, "notes": ["One atom of O took the place of one of N in a supercell of 64 atoms that repeats every 9.5 Å, and the atoms were relaxed in the fixed cell."], "caution": "The crystal's structure or ground state is in some doubt; see the notes after the results.", "structure": {"cell": {"a": 2.862, "c": 2.84}, "sites": [["Mo", "1a", 0, 0, 0], ["N", "1d", "1/3", "2/3", 0.5]], "relaxed_in": "r²SCAN", "starting_structure": "a calculated one from the Open Quantum Materials Database"}, "values": {"replaces": "N", "heat_of_solution_from_its_element_eV": -1.53, "chemical_potential_of_the_replaced_atom_for_that_heat_from_its_element_eV": -1.09, "heat_of_solution_at_saturation_eV": 1.63, "change_of_volume_Å3_per_solute_atom": 3.0}, "ground_state": {"method": "r²SCAN", "program": "dft", "energy_above_hull_meV_per_atom": 140, "magnetic_order": "none"}, "notes_on_the_results": {"notes": ["Its heat of solution on N is −1.53 eV, counted from O₂ molecules, so dissolving it gives off heat. By these energies the host lies above a mixture of other phases, and so can't grow in equilibrium. The conditions that those would set stand in for its growth, with a chemical potential, counted from the element at 0 K, of −1.09 eV for N. At saturation the heat on N is 1.63 eV, with chemical potentials, counted from the elements at 0 K, of −3.16 eV for O and −1.09 eV for N, in equilibrium with elemental Mo, solid Mo₅N₆ (structure by analogy) and solid MoO₂ from the Materials Project. That heat depends on how stable solid Mo₅N₆ really is, for which only a predicted structure was used. The higher the heat at saturation, the less dissolves there. The other elements' sites weren't calculated, and may be cheaper. The host lies 140 meV per atom above its competing phases of other formulas, and is taken as level with them for the chemical potentials, which is a convention: setting them by the host and some of those phases could move a heat by many times that much.", "Relaxing moves the nearest atoms: 6 Mo by 0.08 Å outwards on average. The O ends 0.32 Å off the site, and as nearest neighbours has 6 Mo at 2.05 to 2.50 Å. By the cell's stress and the host's bulk modulus, each atom of O would swell the crystal by 3.0 Å³, or 29% of a mean atom's volume. For the fixed cell's strain, 0.01 eV has been taken off its energy there. This state has no moments, and no run started with one on the solute.", "No site between the atoms was calculated. The cell was relaxed again after the O had been pushed 0.3 Å off its place, so that no symmetry could hold it. That lowered the cell's energy by 0.08 eV for the lone O on N, and the results above are for that form. A lower form may still have been missed. Zero-point motion and the entropy of vibrations are left out.", "The remaining notes are on the crystal's structure and ground state.", "Another structure of this formula, a measured one (COD 1532798) in space group P6_3mc, lies 107 meV per atom below the crystal."]}, "run_times": {"this_property": ["Choice of a supercell: 4 s on 16 vCPUs (AMD EPYC).", "r²SCAN single point (2 atoms, 6,912 k-points): 7 s on 4 vCPUs (Intel Xeon 6975P-C).", "r²SCAN single point, 2 runs (2 atoms, 6,912 k-points): 12 to 14 s each on 4 vCPUs (AMD EPYC).", "r²SCAN single point, 4 runs (64 atoms): from 43 s (3×3×3 k-mesh, spin-polarised) to 3.4 min (6×6×6 k-mesh) on 16 vCPUs (AMD EPYC), summing to 6.9 min.", "r²SCAN relaxation in a fixed cell, 4 runs (64 atoms, 3×3×3 k-mesh): from 29 s (4 steps) to 76 s (7 steps) on 16 vCPUs (AMD EPYC), summing to 3.3 min.", "Together these used 2.8 vCPU-hours.", "Its runs, timed or not, include those on the perfect crystal, but not any shared ones behind its elements' energies and its competing phases."]}}